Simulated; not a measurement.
{"formula": "Nd2(HPO3)3·H2O", "space_group": "P2_1/c", "property": "effective masses", "method": {"name": "r²SCAN without spin–orbit coupling or phonons, as the bare bands' conductivity masses, averaged over each edge's carriers at 300 K", "program": "Our DFT code and BoltzTraP2 26.3.1"}, "notes": ["A carrier's mass is the harmonic mean over directions.", "The distance to the next band is the least at one k-point, among the states within 0.1 eV of the edge.", "A density-of-states mass gives the effective density of states at 300 K, and can lie under the conductivity mass where a band isn't parabolic.", "Real 4f levels, which are left out, can lie within the gap, and then take the place of a band edge.", "Values are capped at 50 mₑ. A heavier mass is only rough, and the interpolation's noise can make it far too light.", "Coordinates of k are in the reciprocal axes of the conventional cell.", "The remaining notes are on the crystal's structure and ground state.", "Nd is calculated as trivalent, with its 4f electrons held in the core, so their moment and levels are left out. Its PAW file is pslibrary's, regenerated with an added f projector that was set by agreement with VASP.", "The gap in r²SCAN is usually too narrow, but the 4f levels that are left out, above all Pr's and Tb's, can really lie inside a wide gap, and make the real one narrower still."], "caution": "Some of these results are doubtful; see the notes after them.", "structure": {"cell": {"a": 9.567, "b": 8.002, "c": 13.512, "beta": 113.47}, "sites": [["Nd", "4e", 0.0906, 0.212, 0.4623], ["Nd", "4e", 0.3162, 0.0799, 0.2675], ["H", "4e", 0.1461, 0.7441, 0.3335], ["H", "4e", 0.2787, 0.0726, 0.8307], ["H", "4e", 0.3055, 0.7291, 0.5207], ["H", "4e", 0.3614, 0.0319, 0.7517], ["H", "4e", 0.4981, 0.1079, 0.0208], ["P", "4e", 0.045, 0.6154, 0.3288], ["P", "4e", 0.2681, 0.6956, 0.1003], ["P", "4e", 0.4448, 0.2498, 0.0547], ["O", "4e", 0.0573, 0.17, 0.1142], ["O", "4e", 0.0614, 0.0876, 0.2903], ["O", "4e", 0.1395, 0.0381, 0.8805], ["O", "4e", 0.1438, 0.5634, 0.045], ["O", "4e", 0.1919, 0.6707, 0.6437], ["O", "4e", 0.3352, 0.1898, 0.1058], ["O", "4e", 0.3456, 0.118, 0.7979], ["O", "4e", 0.3424, 0.1543, 0.4528], ["O", "4e", 0.4129, 0.6184, 0.1815], ["O", "4e", 0.4171, 0.6584, 0.8696]], "relaxed_in": "r²SCAN", "starting_structure": "a measured one from the Crystallography Open Database"}, "values": {"electron_mass_mₑ": 8.4, "electron_masses_by_direction_mₑ": {"at 24° from the normal to the bc plane": 4.2, "along b": 10, "at 3° from [10−1]": 46}, "electron_density_of_states_mass_mₑ": 8.5, "effective_density_of_conduction_states_at_300_K_per_cm3": 6.3e+20, "conduction_bottom_at": "zone-boundary point k = (0.5, 0, 0)", "distance_to_the_next_conduction_band_eV": 0.0, "hole_mass_mₑ": 25, "hole_masses_by_direction_mₑ": {"at 8° from a": 18, "along b": 20, "at 8° from the normal to the ab plane": "over 50"}, "hole_density_of_states_mass_mₑ": 16, "effective_density_of_valence_states_at_300_K_per_cm3": 1.6e+21, "valence_top_at": "near k = (0.5, 0.39, 0)", "distance_to_the_next_valence_band_eV": 0.0}, "ground_state": {"method": "r²SCAN", "program": "our DFT code", "energy_above_hull_meV_per_atom": 27, "magnetic_order_without_4f_moments": "none"}, "notes_on_the_results": {"notes": ["Holes, whose edge lies at a point near k = (0.5, 0.39, 0): 18.2 mₑ at 8° from a, 20.3 along b and 62 at 8° from the normal to the ab plane, with a harmonic mean of 25.0. Their density-of-states mass, with all bands and valleys, is 16.1 mₑ. At the edge's own wavevector, the next band lies 0.01 eV lower. Among the states within 0.1 eV of the edge, that vertical distance falls to zero.", "The interpolation failed our checks on a uniform k-mesh of 60 points, so these masses are from one of 160, with any finer points near the band edges."], "on_the_method": {"known_error": "We have no test on bands as narrow as its electrons' and holes', whose masses depend strongly on the functional, and whose real carriers often hop as small polarons."}}, "run_times": {"this_property": ["Our DFT code, r²SCAN single point with band energies, 15 runs (80 atoms, 12 k-points): from 15 s (bands at 5 k-points) to 2.8 min (bands at 320 k-points) on 16 vCPUs (AMD EPYC), summing to 25 min.", "BoltzTraP2, band interpolation and Boltzmann transport (80 atoms, 22 bands, 318 irreducible k-points): 13 s on 4 vCPUs (AMD EPYC).", "BoltzTraP2, band interpolation and Boltzmann transport (80 atoms, 22 bands, 1,258 irreducible k-points): 77 s on 32 vCPUs (AMD EPYC).", "Together these used 7.4 vCPU-hours."]}}